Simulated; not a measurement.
{"formula": "GaTeSe2", "space_group": "P1", "property": "orbital make-up of the electronic states", "method": {"name": "r²SCAN+rVV10, with Löwdin's projections of the states", "program": "our DFT code", "known_error": "In our tests on 61 crystals, our DFT code and VASP agreed within 0.05 eV on a centre and 1 point on a share nine times in ten, but another choice of orbitals often changes a share by 10 to 60% of itself, and typically moves a centre by 0.1 eV, or by 0.3 for an early metal's d and 0.7 for a metal's p."}, "notes": ["Our DFT code projects the states on free atoms' orbitals, made orthogonal by Löwdin's method, and our own script averages over energy, so counts and shares are approximate.", "A shell's centre is the mean energy of the middle 80% of its filled states, over all its element's atoms, and its marks are the means around their 10% and 90% points. Its count includes its share of the bonds, so a formally empty shell has one too.", "Energies are from the valence-band top, and states are counted down to −17 eV. A shell may have gaps between its marks, so its centre is a mean and needn't be a level. Weight in a distant band can pull a mark far out, and the centre too.", "The shares of the highest filled and the lowest empty state are means over any states that are degenerate with them. Those within 0.3 eV can differ, since a flatter band nearby can outweigh that state.", "The rest of the states lies in shells that aren't named, such as most elements' outer s, or in no orbital, as between the atoms.", "These states are calculated without spin–orbit coupling, which would split Se 4p and Te 5p.", "The remaining notes are on the crystal's structure and ground state.", "Without spin–orbit coupling, a narrow gap in r²SCAN+rVV10 of a compound of Sb, Te, Hg or Tl can be too wide as well as too narrow."], "values": {"filled_shells": {"Ga 4s": {"electrons_per_atom": 1.1, "centre_eV": -7.16, "lower_mark_eV": -13.5, "upper_mark_eV": -4.0}, "Ga 4p": {"electrons_per_atom": 1.8, "centre_eV": null, "lower_mark_eV": null, "upper_mark_eV": -1.6}, "Te 5s": {"electrons_per_atom": 1.9, "centre_eV": -10.76, "lower_mark_eV": -13.7, "upper_mark_eV": -5.3}, "Te 5p": {"electrons_per_atom": 3.8, "centre_eV": -2.71, "lower_mark_eV": -6.3, "upper_mark_eV": -0.4}, "Se 4p": {"electrons_per_atom": 4.4, "centre_eV": -2.57, "lower_mark_eV": -5.7, "upper_mark_eV": -0.6}}, "shares_within_0.3_eV_of_the_valence_band_top_percent": {"Se 4p": 57, "Te 5p": 38, "Ga 4p": 2, "Te 5s": 1, "Ga 4s": 1, "the rest": 2}, "shares_within_0.3_eV_of_the_conduction_band_bottom_percent": {"Te 5p": 46, "Se 4p": 38, "Ga 4p": 3, "Te 5s": 3, "Ga 4s": 1, "the rest": 9}, "shares_of_the_highest_filled_state_percent": {"Se 4p": 58, "Te 5p": 36, "Ga 4p": 2, "Te 5s": 1, "Ga 4s": 1, "the rest": 2}, "shares_of_the_lowest_empty_state_percent": {"Te 5p": 48, "Se 4p": 37, "Te 5s": 4, "Ga 4p": 3, "Ga 4s": 1, "the rest": 9}}, "structure": {"cell": {"a": 6.495, "b": 6.605, "c": 6.976, "alpha": 67.19, "beta": 74.58, "gamma": 60.29}, "sites": [["Ga", "1a", 0, 0, 0], ["Ga", "1a", 0.359, 0.3657, -0.006], ["Te", "1a", 0.1761, 0.3627, 0.5612], ["Te", "1a", 0.363, 0.6679, 0.5869], ["Se", "1a", -0.0013, 0.6012, 0.1752], ["Se", "1a", 0.3794, 0.0084, 0.9531], ["Se", "1a", 0.6854, 0.3007, 0.1341], ["Se", "1a", 0.9652, 0.032, 0.641]], "relaxed_in": "r²SCAN+rVV10", "starting_structure": "a calculated one from the Alexandria database"}, "ground_state": {"method": "r²SCAN+rVV10", "program": "our DFT code", "energy_above_hull_meV_per_atom": 99, "magnetic_order": "none"}, "notes_on_the_results": {"notes": ["Part of Ga 4p lies far down, among the s bands, which pull its lower mark down to −13.3 eV, and can pull its centre too, which comes out at −5.74 eV, so neither is given as a value."]}, "run_times": {"this_property": ["Our DFT code, r²SCAN+rVV10 single point with density of states (8 atoms, 180 k-points, 990-point k-mesh for the density of states): 2.1 min on 16 vCPUs (Intel Xeon)."]}}